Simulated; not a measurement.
{"property": "core-level binding energies and their shifts (XPS)", "surface": "bare Ir(111)", "species": "SiH3(NEt2) ((diethylamino)silane), after a reaction on the surface. It is split into C4H10NSi (bonded to the surface's Ir) and 3 × H (bonded to the surface's Ir). Within the adsorbate 3 Si–H bonds opened.", "structure_from": "r²SCAN+rVV10 in our DFT code relaxed it, after a search with a learned potential. That search was for the whole adsorbate and met this product on the way, so other products may lie lower, and the barrier to it wasn't calculated. In that functional it lies at -4.36 eV from the clean slab and the free adsorbate.", "series": ["Core levels of the products of the adsorption of the monoaminosilanes on bare Ir(111), changing the amino group", "Core levels of the products of the adsorption of SiH3(NEt2) on the close-packed faces of bare metals, changing the metal"], "slab": "The slab was cut from the bulk crystal, with 4 atomic layers. The lowest 2 are held at the bulk's places. Here its cell has 64 Ir, Si, 13 H, 4 C and N in all, on 1.02 nm², which makes 0.98 of the added species per nm².", "definition": "A binding energy is the energy that takes one electron out of that atom's core shell, with the other electrons relaxed and the nuclei held, as in the main line of an X-ray photoelectron spectrum (XPS). It counts from the Fermi level. For a shift from a gas, the clean face's work function is added. A shift is this line less the other, so that a positive one is a higher binding energy. Its initial-state part is the change in the depth of the shell's Kohn–Sham level without a hole, and its final-state part is the rest, which is negative where the hole is better screened. Satellites, multiplets and vibrations are left out.", "method": "Plane-wave PAW DFT in VASP 6.6.1, in r²SCAN, RPBE and PBEsol, all on that one structure, with a cutoff of 450 eV, real-space projectors, Gaussian smearing of 0.15 eV, a shifted 3×3 mesh, and the Coulomb kernel cut off across the vacuum. The PAW files are Ir, Si_GW, H, C and N_GW. Each energy is the difference of two self-consistent total energies, with and without the hole (ΔSCF). The hole is spherical and has no spin, and the rest of the core is frozen. The runs have no spin. The electron goes to the Fermi level. Our own classical correction, for a charge and its mirror image with the calculated dipole, takes out the repulsion of the hole's periodic images. Charges are Bader's, from critic2, and count the hole's own. They're only a rough guide to a shift, since a hole makes its atom's basin swell, and the border between two atoms of one element moves easily. So a species' gain of Bader electrons overstates what the hole draws from the slab, most of all where its atom is bonded to the surface. A bond here is a distance within about 0.4 Å of the sum of two covalent radii. For H that is 0.3 Å, so a line's fragment may be named without an H that bridges to the surface.", "scale": "The calculation gives only differences, so each functional is made to match one measured line of each element, which no shift depends on: Si 2p3/2 at 107.1 eV in SiH4 gas (our estimate from the 107.3 eV that Ozaki et al., 2016 give for Si 2p, which we take for the doublet's centre); N 1s at 405.52 eV in NH3 gas (as given by Jana and Herbert, 2023); C 1s at 290.84 eV in CH4 gas (as given by Wang and Chong, 2025); Ir 4f7/2 at 60.8 eV from the Fermi level in iridium (as given by the X-Ray Data Booklet).", "known_errors": "Our lab check was on faces of metals, clean and with atoms or small molecules. r²SCAN missed 19 measured shifts of the substrate's own top atoms by 0.07 eV on average, or 20% of their mean size (RPBE by 0.06 eV and PBEsol by 0.06 eV), and by 0.1 at most, and had the right sign in 15 of the 15 of 0.2 eV or more. It missed 34 binding energies by 0.20 eV on average, or 0.05% (RPBE by 0.26 eV and PBEsol by 0.27 eV), and by 0.7 at most. In a change of those from one species or surface to another it missed by 0.29 eV, or 23% of the changes' mean size. That met our own marks. It had no case like this one, with such a species on this sort of substrate, so these values' errors may be larger. On the molecules by which we chose the PAW files, r²SCAN's shifts differed on average from those of all-electron PySCF, whose whole core relaxes, by 0.18 eV for Si (7%; 6 molecules; 0.11 eV in the final-state part alone), 0.04 eV for N (1%; 8 molecules; 0.02 eV in the final-state part alone) and 0.05 eV for C (1%; 10 molecules; 0.03 eV in the final-state part alone). No all-electron calculation has tested the frozen core of Ir. In tests on Al, Cu or Ru, a line moved by 0.02 eV on average and 0.07 at most with the holes twice as far apart, at the same coverage (6 holes, in PBEsol); by 0.01 eV on average and 0.02 at most with a finer k-mesh (6 holes, in PBEsol); by 0.04 eV on average and 0.14 at most with a cutoff of 600 eV and exact projectors (6 holes, in r²SCAN). At the top of a tall species the holes' distance moved one by 0.11 eV. No thicker slab of a metal was tested. No shift of a surface species from a free molecule was checked against measurements, and such a one also has the error of the face's vacuum level. The lines are for this coverage, and include the field of the species in the other cells. In three PBEsol tests outside metals, a quarter of the coverage moved a line by 0.14 to 0.37 eV, or 14 to 27% of the species' change to the vacuum level. A line also depends on its structure: bonds 0.02 Å shorter moved one molecule's Hf 4f by 0.22 eV.", "substrate": {"about": "Its own lines are of a hole in a supercell of 64 atoms of the bulk crystal, at the slab's calculated lattice. The scales' crystals have lattices of their own, so even a pure metal's line can differ a little from the one that sets its scale.", "binding_energy_eV": {"Ir 4f7/2": {"r²SCAN": 60.81, "RPBE": 60.81, "PBEsol": 60.81}}, "clean_face's_work_function_eV": {"r²SCAN": 5.56, "RPBE": 5.35, "PBEsol": 5.64}, "work_function_with_the_species_in_r²SCAN_eV": 4.32}, "lines": [{"line": "Si 2p3/2", "atom": "Si1", "which_is": "Si in C4H10NSi, bonded to N, and to 3 Ir of the surface", "atoms_like_it_with_itself": 1, "bond_lengths_ang": {"N": [1.69], "surface Ir": [2.29, 2.3, 2.36]}, "height_over_the_clean_face's_outermost_heavy_atom_ang": 1.8, "binding_energy_eV": {"r²SCAN": 99.74, "RPBE": 99.77, "PBEsol": 99.84}, "shifts": [{"from": "free SiH3(NEt2)'s Si bonded to 3 H and N", "eV": {"r²SCAN": -1.24, "RPBE": -1.36, "PBEsol": -1.03}, "initial-state_part_in_r²SCAN_eV": 2.08, "final-state_part_in_r²SCAN_eV": -3.32}], "in_r²SCAN": {"bader_charge_without_and_with_the_hole_e": [2.12, 1.01], "species'_gain_of_bader_electrons_with_the_hole": 1.92, "correction_for_the_hole's_images_already_included_eV": -0.01}}, {"line": "N 1s", "atom": "N2", "which_is": "N in C4H10NSi, bonded to 2 C and Si", "atoms_like_it_with_itself": 1, "bond_lengths_ang": {"C": [1.46, 1.47], "Si": [1.69]}, "height_over_the_clean_face's_outermost_heavy_atom_ang": 3.5, "binding_energy_eV": {"r²SCAN": 398.16, "RPBE": 398.22, "PBEsol": 398.32}, "shifts": [{"from": "free SiH3(NEt2)'s N bonded to 2 C and Si", "eV": {"r²SCAN": -0.24, "RPBE": -0.35, "PBEsol": -0.17}, "initial-state_part_in_r²SCAN_eV": 1.89, "final-state_part_in_r²SCAN_eV": -2.13}], "in_r²SCAN": {"bader_charge_without_and_with_the_hole_e": [-1.58, -1.35], "species'_gain_of_bader_electrons_with_the_hole": 0.74, "correction_for_the_hole's_images_already_included_eV": -0.14}}, {"line": "C 1s", "atom": "C3", "which_is": "C in C4H10NSi, bonded to 2 H, N and C", "atoms_like_it_with_itself": 2, "bond_lengths_ang": {"H": [1.09, 1.1], "N": [1.47], "C": [1.52]}, "height_over_the_clean_face's_outermost_heavy_atom_ang": 4.0, "doubt": "With a hole in every cell the work function is under 2 eV, so the species probably draws too many electrons. In one such test, putting the holes twice as far apart cut those by 30%, and the line by 0.11 eV. The hole draws much of an electron from the slab, although it lies over 4 Å above the surface. That state may be weak in a spectrum, whose main line would then lie higher.", "binding_energy_eV": {"r²SCAN": 285.63, "RPBE": 285.68, "PBEsol": 285.63}, "shifts": [{"from": "free SiH3(NEt2)'s C bonded to 2 H, N and C", "eV": {"r²SCAN": -0.21, "RPBE": -0.28, "PBEsol": -0.14}, "initial-state_part_in_r²SCAN_eV": 1.37, "final-state_part_in_r²SCAN_eV": -1.58}], "in_r²SCAN": {"bader_charge_without_and_with_the_hole_e": [0.35, -0.73], "species'_gain_of_bader_electrons_with_the_hole": 0.51, "range_of_the_like_atoms'_initial-state_shifts_from_this_one_eV": [0.0, 0.1], "correction_for_the_hole's_images_already_included_eV": -0.24}}, {"line": "C 1s", "atom": "C4", "which_is": "C in C4H10NSi, bonded to 3 H and C", "atoms_like_it_with_itself": 2, "bond_lengths_ang": {"H": [1.09, 1.09, 1.09], "C": [1.52]}, "height_over_the_clean_face's_outermost_heavy_atom_ang": 4.2, "doubt": "With a hole in every cell the work function is under 2 eV, so the species probably draws too many electrons. In one such test, putting the holes twice as far apart cut those by 30%, and the line by 0.11 eV. The hole draws much of an electron from the slab, although it lies over 4 Å above the surface. That state may be weak in a spectrum, whose main line would then lie higher.", "binding_energy_eV": {"r²SCAN": 284.59, "RPBE": 284.7, "PBEsol": 284.59}, "shifts": [{"from": "free SiH3(NEt2)'s C bonded to 3 H and C", "eV": {"r²SCAN": -0.33, "RPBE": -0.39, "PBEsol": -0.28}, "initial-state_part_in_r²SCAN_eV": 1.13, "final-state_part_in_r²SCAN_eV": -1.46}], "in_r²SCAN": {"bader_charge_without_and_with_the_hole_e": [0.03, -1.09], "species'_gain_of_bader_electrons_with_the_hole": 0.41, "range_of_the_like_atoms'_initial-state_shifts_from_this_one_eV": [0.0, 0.13], "correction_for_the_hole's_images_already_included_eV": -0.28}}, {"line": "Ir 4f7/2", "atom": "Ir5", "which_is": "surface Ir bonded to H and 9 Ir, and to Si of the species", "atoms_like_it_with_itself": 3, "bond_lengths_ang": {"H": [1.79], "Ir": "2.71 to 2.83", "species Si": [2.29]}, "height_over_the_clean_face's_outermost_heavy_atom_ang": 0.1, "binding_energy_eV": {"r²SCAN": 60.49, "RPBE": 60.49, "PBEsol": 60.48}, "shifts": [{"from": "the substrate's own line", "eV": {"r²SCAN": -0.32, "RPBE": -0.32, "PBEsol": -0.33}, "initial-state_part_in_r²SCAN_eV": -0.49, "final-state_part_in_r²SCAN_eV": 0.17}], "in_r²SCAN": {"bader_charge_without_and_with_the_hole_e": [-0.47, -0.56], "range_of_the_like_atoms'_initial-state_shifts_from_this_one_eV": [-0.01, 0.17], "correction_for_the_hole's_images_already_included_eV": 0.0}}, {"line": "Ir 4f7/2", "atom": "Ir6", "which_is": "surface Ir bonded to H and 9 Ir", "atoms_like_it_with_itself": 4, "bond_lengths_ang": {"H": [1.92], "Ir": "2.64 to 2.78"}, "height_over_the_clean_face's_outermost_heavy_atom_ang": 0.0, "binding_energy_eV": {"r²SCAN": 60.36, "RPBE": 60.37, "PBEsol": 60.37}, "shifts": [{"from": "the substrate's own line", "eV": {"r²SCAN": -0.45, "RPBE": -0.44, "PBEsol": -0.43}, "initial-state_part_in_r²SCAN_eV": -0.46, "final-state_part_in_r²SCAN_eV": 0.01}], "in_r²SCAN": {"bader_charge_without_and_with_the_hole_e": [-0.04, -0.19], "correction_for_the_hole's_images_already_included_eV": 0.0}}], "agreement_of_the_functionals": {"shifts_whose_sign_they_agree_on": 6, "shifts_whose_sign_they_disagree_on": 0, "their_mean_span": "0.13 eV, or 29% of the shifts' mean size"}, "clean_face's_top_atoms'_binding_energies_in_r²SCAN_eV": ["Ir bonded to 9 Ir, 0.0 Å deep: 60.34", "Ir bonded to 12 Ir, 2.2 Å deep: 60.96"], "structure": {"about": "In Å, with z along the outward normal. The atoms with lines are numbered, and the rest of the species and the slab's nearest atoms follow.", "cell_ang": [[10.844, 0.0, 0.0], [-5.422, 9.391, 0.0], [0.0, 0.0, 22.0]], "atoms": ["Si1 0.00 0.00 0.00", "N2 -0.08 -0.12 1.68", "C3 -1.08 -1.02 2.26", "C4 -0.60 -2.46 2.39", "Ir5 -1.32 -0.84 -1.68", "Ir6 -2.63 -3.21 -1.76", "C 0.96 0.34 2.61", "C 1.86 1.41 2.03", "H -1.37 -3.08 2.85", "H 0.31 -2.53 2.99", "H -0.38 -2.88 1.40", "H -1.98 -0.99 1.63", "H -1.37 -0.61 3.24", "H 1.56 -0.51 2.95", "H 0.44 0.74 3.49", "H 1.29 2.28 1.69", "H 2.58 1.74 2.78", "H 2.44 1.04 1.18", "H -2.61 -1.60 -0.70", "H 1.95 -1.17 -0.10", "Ir 0.09 1.57 -1.68", "Ir 1.52 -0.86 -1.60", "Ir -3.95 -5.49 -1.76", "Ir -2.64 -4.73 -3.95", "Ir -1.27 -5.52 -1.78", "Ir -3.98 -2.38 -3.95", "Ir -1.26 -2.37 -3.95", "Ir -5.35 -3.16 -1.78", "Ir -4.03 -0.80 -1.76", "Ir 0.09 -3.21 -1.79", "Ir -2.62 -0.04 -3.95", "Ir 0.08 -0.03 -3.92", "Ir -2.68 1.56 -1.78", "H 0.09 3.07 -0.69", "Ir -2.59 -7.85 -1.79"]}, "run_times": ["the ground state of a slab in VASP, in PBEsol and then RPBE and then r²SCAN (83 atoms): 1,755 s on 16 vCPUs (AMD EPYC).", "a core hole of a slab in VASP, in PBEsol and then RPBE and then r²SCAN, 6 runs (83 atoms): 2,376 to 5,276 s each on 16 vCPUs (AMD EPYC, Intel Xeon)."]}